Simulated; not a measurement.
{"formula": "Hf2PtAl3", "space_group": "P6_3/mmc", "property": "magnetic moments under pressure", "method": {"name": "r²SCAN, from cells of slightly less and more volume with the shape and atoms relaxed, at 0 K", "program": "dft", "known_error": "In our tests of r²SCAN on three strongly magnetic metals, the net moment's fall with pressure was within 12% of the measured one in two of them, but three times too small in YFe₂, and in 29 crystals whose d ln m/d ln V was 1 or more, another meta-GGA found no magnetic order in half, and typically differed by a factor of two in the rest."}, "notes": ["The values leave out spin–orbit coupling."], "caution": "The crystal's structure or ground state is in some doubt; see the notes after the results.", "structure": {"cell": {"a": 5.272, "c": 8.36}, "sites": [["Hf", "4f", "1/3", "2/3", 0.0681], ["Pt", "2a", 0, 0, 0], ["Al", "6h", 0.8304, 0.6608, 0.25]], "relaxed_in": "r²SCAN", "starting_structure": "a calculated one from the Alexandria database"}, "values": {"log_moment_slope_with_log_volume": 1.35, "hydrostatic_bulk_modulus_GPa": 153}, "ground_state": {"method": "r²SCAN", "program": "dft", "energy_above_hull_meV_per_atom": 8, "magnetic_order": "antiferromagnetic"}, "notes_on_the_results": {"notes": ["With 2% less and more volume (steps of 0.02 in ln V), and the shape and atoms relaxed, in the same magnetic order, the pressure changes by +3.19 and −2.94 GPa, which is a bulk modulus of 153 GPa. Each 1% of volume changes a by 0.35% and c by 0.29%.", "The integral of the spin density's size, which is 0.13 μB per atom, changes by −2.71% when squeezed and by +2.67% when stretched, so d ln m/d ln V is 1.35.", "The remaining notes are on the crystal's structure and ground state.", "The crystal lies 8 meV per atom above another structure of this formula, one from our own calculations in space group Ama2.", "DFT often gives a metal weak moments that the real one lacks, so this one's may not be real."]}, "run_times": {"this_property": ["r²SCAN relaxation in a fixed cell, 6 runs (24 atoms, 224 k-points, spin-polarised): from 2.0 min (2 steps) to 5.6 min (4 steps) on 16 vCPUs (Intel Xeon), summing to 23 min."]}}